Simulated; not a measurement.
{"formula": "Ta2AuAl", "space_group": "I4/mmm", "property": "surface energy and work function", "of": {"face": "(1 0 1)", "terminations": ["half a plane of Ta, with Au at 0.89 Å beneath it as cut", "half a plane of Ta, with Al at 0.89 Å beneath it as cut"]}, "method": {"name": "r²SCAN on a slab", "program": "dft", "known_error": "In our r²SCAN tests, work functions were 0.2 eV too low on average and up to 0.7 (37 faces of 16 crystals), and five elements' mean surface energies within 21% of measurement; compounds' are untested."}, "notes": ["The surface stress is rough: in our test on one face of a metal, it went from 0.8 to 1.9 N/m with the mesh and the thickness.", "The cut leaves half of one plane on each side, and a face that ends in a whole plane can have very different values.", "The cut breaks 16.0 Ta–Al (2.94 Å), 16.0 Ta–Au (2.94 Å), 10.7 Au–Al (2.77 Å) and 10.7 Ta–Ta (2.77 Å) bonds per nm², for the two new faces together.", "The slab's two sides differ, so its energy and stress are their means, and any pair of numbers is in the order of the terminations.", "The slab is bare and stoichiometric. A learned potential (PET-OMat) chose its cut and starting positions, from which r²SCAN relaxed it, with its middle held. A reconstruction may have been missed, and no other thickness was tried.", "The values leave out spin–orbit coupling."], "structure": {"cell": {"a": 3.911, "c": 8.764}, "sites": [["Ta", "4d", 0, 0.5, 0.25], ["Au", "2a", 0, 0, 0], ["Al", "2b", 0, 0, 0.5]], "relaxed_in": "r²SCAN", "starting_structure": "a calculated one from the Alexandria database", "slab": {"atoms": 32, "thickness_A": 14.3, "surface_cell": {"a": 5.18, "b": 7.58, "gamma": 107.1}}}, "values": {"mean_surface_energy_J_per_m2": 2.55, "work_function_eV": [4.17, 3.89], "mean_tensile_surface_stress_averaged_over_directions_N_per_m": 1.2, "outer_atoms_move_out_from_slab_middle_A": [{"Ta": -0.43}, {"Ta": -0.41}]}, "ground_state": {"method": "r²SCAN", "program": "dft", "energy_above_hull_meV_per_atom": 37, "magnetic_order": "none"}, "notes_on_the_results": {"notes": ["Another cut of this face gives 2.64 J/m², as the mean of its two sides.", "Another cut of this face gives 2.59 J/m².", "The remaining notes are on the crystal's structure and ground state.", "The crystal's relaxation began in space group Immm with 4 atoms in the primitive cell, and ended within 0.03 Å of the higher symmetry of space group I4/mmm."]}, "run_times": {"this_property": ["The learned potential PET-OMat, first guess at the structure, which DFT may not use (4 atoms): 9 s on 4 vCPUs (AMD EPYC).", "The learned potential PET-OMat, screening and relaxations of candidate slabs, 3 runs (at most 112 atoms): from 21 s (1 face) to 2.2 min (13 faces) on 16 vCPUs (AMD EPYC), summing to 3.1 min.", "r²SCAN relaxation in a fixed cell, 5 runs (cell with vacuum): from 18 s (16 atoms, 100 k-points, 5 steps) to 68 s (32 atoms, 35 k-points, 5 steps) on 16 vCPUs, summing to 3.4 min.", "r²SCAN single point, 5 runs: from 30 s (28 atoms, 110 k-points, cell with vacuum) to 78 s (32 atoms, 88 k-points, cell with vacuum) on 16 vCPUs, summing to 4.3 min.", "r²SCAN single point, 4 runs: from 47 s (4 atoms, 2,940 k-points) to 2.4 min (16 atoms, 196 k-points, cell with vacuum) on 4 vCPUs (Intel Xeon), summing to 5.6 min.", "Together these used 3.3 vCPU-hours.", "These runs were for 5 cuts of its faces together."]}}